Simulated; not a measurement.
{"formula": "AgAl(SeO4)2", "space_group": "P-3", "property": "relaxed structure and formation energy", "method": {"name": "r²SCAN", "program": "dft", "known_error": "On oxides and halides in our tests, it missed measured formation enthalpies by 0.07 eV per atom and volumes by 1% on average. Its competing phases and elements may have used any of our builds. Put on one zero, their energies agreed within 0.13 meV per atom in nine of ten, but about one magnetic run in fifty ended in another state."}, "notes": ["The hull is built from a list of measured and predicted phases of these elements, in the same method. Most of those were relaxed by a learned potential and then loosely by DFT, which in a few left the potential's cell as it was.", "In our tests the cohesive energies of 22 transition metals missed by 0.4 eV per atom on average, and a compound carries its elements' errors in proportion.", "A label such as O1 counts that element's sites, in the structure's order.", "The formation energy is relative to fcc Ag, fcc Al, trigonal Se and O₂ molecules.", "r²SCAN puts Cu's and Ag's filled d levels too high, so such a compound's gap is typically 0.8 to 1.5 eV too narrow, and can close."], "structure": {"cell": {"a": 4.87, "c": 7.321}, "sites": [["Ag", "1a", 0, 0, 0], ["Al", "1b", 0, 0, 0.5], ["Se", "2d", "1/3", "2/3", 0.2712], ["O", "2d", "1/3", "2/3", 0.0506], ["O", "6g", 0.0363, 0.3267, 0.3452]], "relaxed_in": "r²SCAN", "before_relaxation": {"source": "a calculated one from the Alexandria database", "space_group": "P-3", "cell": {"a": 4.927, "c": 7.812}, "sites": [["Ag", "1a", 0, 0, 0], ["Al", "1b", 0, 0, 0.5], ["Se", "2d", "1/3", "2/3", 0.2834], ["O", "2d", "1/3", "2/3", 0.0724], ["O", "6g", 0.0339, 0.3243, 0.3526]]}}, "values": {"formation_energy_eV_per_atom": -1.148, "energy_above_hull_meV_per_atom": 16, "cohesive_energy_eV_per_atom": 4.0, "band_gap_eV": 3.09, "gap_is_direct": true, "least_direct_gap_eV": 3.09, "density_g_per_cm3": 4.65, "volume_Å3_per_atom": 12.53, "magnetic_order": "none", "dimensions_of_bonding": 3, "is_polar": false, "nearest_neighbours_Å": {"Se–O": 1.61, "Al–O": 1.89, "Ag–O": 2.84}, "neighbours": {"Ag": "12 O (6 at 2.84 and 6 at 2.94 Å) [distorted AgO₁₂ cuboctahedron]", "Al": "6 O at 1.89 Å [AlO₆ octahedron]", "Se": "4 O (1 at 1.61 and 3 at 1.65 Å) [SeO₄ tetrahedron]", "O1": "1 Se at 1.61 Å and 3 Ag at 2.84 Å", "O2": "1 Se at 1.65 Å, 1 Al at 1.89 Å (Se–O–Al 135°) and 1 Ag at 2.94 Å"}, "shortest_distances_of_other_pairs_Å": {"Ag–Al": 3.66}, "lowest_mixture_of_other_formulas": [{"formula": "Al2(SeO4)3", "space_group": "R-3", "share_of_atoms": 0.708, "formation_energy_eV_per_atom": -1.421, "structure_is_from": "the Materials Project"}, {"formula": "Ag2SeO4", "space_group": "Fddd", "share_of_atoms": 0.292, "formation_energy_eV_per_atom": -0.54, "structure_is_from": "the Materials Project"}], "energy_above_that_mixture_meV_per_atom": 16}, "notes_on_the_results": {"notes": ["DFT reaches this structure both by itself and after a learned potential has taken the relaxation's first steps. No distortion of lower symmetry was looked for, except any that an order of spins or orbitals brings, so the crystal may be unstable against one.", "Through its 12 O, Ag shares faces with 2 Al, and edges with 6 Ag and 6 Se. Through its 6 O, Al shares faces with 2 Ag, and corners with 6 Se. Through its 4 O, Se shares edges with 3 Ag, and corners with 3 Al.", "Another structure of this formula, one built by analogy with a form of TlAlSe₂O₈, in space group C2/m, lies 16 meV per atom below the crystal. That structure has a formation energy of −1.164 eV per atom and 13.1 Å³ per atom, and is listed with 12 atoms in its primitive cell. On its own mesh of k-points, that structure's gap is 2.4 eV in r²SCAN.", "No moments survive from a start with parallel spins.", "The band gap is direct, at Γ. The valence bands are as high at L, to within 0.01 eV."]}, "run_times": {"relaxation_and_ground_state": ["The learned potential PET-MAD, first guess at the structure, which DFT may not use (12 atoms): 12 s on 4 vCPUs (AMD EPYC).", "r²SCAN single point, 2 runs (12 atoms, spin-polarised): 11 s (72 k-points) and 11 s (75 k-points) on 4 vCPUs (AMD EPYC).", "r²SCAN relaxation, 3 runs (12 atoms): from 6 s (48 k-points, 2 steps) to 18 s (72 k-points, 8 steps) on 4 vCPUs (AMD EPYC), summing to 38 s.", "r²SCAN relaxation (12 atoms, 288 k-points, 2 steps): 7 s on 16 vCPUs (AMD EPYC).", "r²SCAN single point with band energies, 2 runs (12 atoms, 72 k-points): 9 s (bands at 41 k-points) and 13 s (bands at 88 k-points) on 4 vCPUs (AMD EPYC).", "Together these used 8.1 vCPU-minutes."]}}